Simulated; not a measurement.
{"material": "amorphous SiO₂/largely crystalline HfO₂ with an oxide layer of 75% Dy and 25% Sc", "family": "dipole layers between amorphous silica and largely crystalline hafnia", "design": {"dopant": "Sc", "codopant": "Dy", "share": 75}, "added_cations_1e14_per_cm2": {"Dy": 5.44, "Sc": 1.81}, "method": "Learned potentials made this structure. NEP89 quenched the two films, and PET-MAD relaxed them, and then, with every mass set to 25 u, melted the middle of the stack at 5000 K, held it at 3200 K for 4.5 ps, cooled it to 1400 K in 9 ps and then to 100 K, and relaxed it. r²SCAN in our DFT code at 500 eV (PAW, Γ point, dipole correction) then relaxed it for up to 12 steps, towards 0.12 eV/Å. Atoms tagged 0 stayed where the potentials put them, and those tagged 2 moved as one body. The undoped stacks' and crystalline oxides' values were calculated beforehand in our DFT code, with the same PAW files. A threshold shift is the vacuum step of a blank, which is the same stack with a layer of HfO₂, less this stack's. The learned potential is poor for open 4f shells, so it melted Y in place of Dy, and only the DFT relaxation tells the two apart. There Dy is trivalent, with its 4f electrons held in the core, so their levels are left out of the gap.", "check_against_measurements": "This method missed its check: for six elements, differences between mean shifts were 0.32 V off, where 0.25 was allowed and predicting no change gives 0.44. That supports a large change's direction, and not its size. The other quantities are unchecked. Measured with Dy alone, in other stacks: about −0.25 V from a 1 nm cap, of which an unknown share reached the interface (Van Elshocht et al., Journal of Vacuum Science and Technology B 27, 209, 2009). Measured with Sc alone, in other stacks: −0.05 V for a whole film of its oxide, with fixed charge taken out (Adachi et al., ECS Transactions 11(4), 157, 2007).", "limits": "There is no silicon channel, gate metal or fixed charge, and the layer was put at the interface by hand. The potentials have no explicit long-range electrostatics. PET-MAD's energies favour large dipoles more than r²SCAN's do, so it probably exaggerates differences between layers. The slab's free faces can set its gap. The melt's height is fixed by an assumed volume for each oxide, which the added thickness mostly repeats.", "note": "This is one small glass. Its step scatters from glass to glass by 0.6 to 1.2 V, depending on the layer, so only the mean of many is a prediction. A state's shares are as our DFT code divides it among the atoms, and another division would give other shares.", "caution": "Some of these results are doubtful; see the notes after them.", "zero_of_the_shifts": "The blank only adds HfO₂ to HfO₂, which should shift nothing, yet its vacuum step lies 0.26 ± 0.05 V from that of the stack with no layer, for an unknown cause. So the zero of these shifts is unsure by about that much, and those from the blank were mostly more negative than the measured ones.", "threshold_shift_of_all_cells_V": {"mean": -0.432, "standard_error": 0.078, "cells": 127, "mean_from_the_stack_with_no_layer": -0.169}, "r2SCAN": {"vacuum_step_hafnia_less_silica_eV": -1.815, "slab_gap_eV": 4.245, "highest_filled_state_shares": {"O": 0.96, "Si": 0.04, "Hf": 0.0, "Dy": 0.01, "Sc": 0.0}, "lowest_empty_state_shares": {"O": 0.4, "Si": 0.0, "Hf": 0.6, "Dy": 0.0, "Sc": 0.0}, "threshold_shift_V": 0.519, "largest_force_left_eV_per_angstrom": 0.13, "dopants": {"Dy": {"effective_coordination_number": 5.0, "oxygen_bond_angstrom": 2.222, "share_of_its_oxygens_on_Si": 0.5, "share_of_its_oxygens_on_Hf": 0.54}, "Sc": {"effective_coordination_number": 4.4, "oxygen_bond_angstrom": 2.028, "share_of_its_oxygens_on_Si": 0.5, "share_of_its_oxygens_on_Hf": 0.5}}, "Si_O_Si_bridges": 41, "oxygens_on_one_Si": 14, "O_O_bonds": 0}, "structure_from_the_learned_potentials": {"cell_angstrom": [10.5, 10.5, 29.0], "elements": "O O Si O O O O Si O O O Si O O O Si O Si Si O O O O O O O Si O Si Si O O O Si O O Si O Si O Si O O O O Si O O Si O Si O O O O Si O O Si O O Si Si O O Si Si O Si Si O O O O Hf O O O O O O O O O Hf Hf O Hf Hf O O Hf O Hf O O O Hf O Hf Hf O O O O O O Hf Hf O O O Hf Hf O O Hf O Hf O O Hf O O O Hf O O O O Hf Hf O Hf O O O Hf O O O O Hf Hf O Dy O Dy O O Dy O O Dy Dy Dy O Sc O Sc O O O O", "tags": "10001001100001100100101100100110101011111001100111110011100001001111001122121112221222121112211211212121222122111212121122221221111222112111212111111111111111111111", "positions_angstrom": [[6.498, 9.139, 9.872], [10.329, 9.98, 5.439], [3.38, 1.358, 6.142], [6.757, 5.049, 8.336], [0.896, 9.312, 9.84], [6.169, 8.656, 5.638], [4.841, 9.188, 7.821], [3.838, 8.288, 11.767], [7.197, 2.039, 14.844], [3.032, 5.545, 5.213], [8.821, 7.913, 5.514], [7.364, 7.682, 6.182], [7.902, 3.769, 6.367], [8.097, 7.225, 10.301], [2.963, 2.258, 13.274], [0.332, 0.782, 6.257], [10.494, 8.426, 7.547], [4.182, 2.083, 9.162], [10.331, 9.633, 8.636], [9.469, 2.91, 8.363], [9.172, 4.878, 10.49], [4.723, 3.605, 8.963], [5.63, 5.611, 10.53], [5.223, 0.849, 9.414], [10.488, 4.592, 6.658], [1.016, 7.548, 5.248], [10.08, 3.746, 9.713], [3.54, 8.05, 5.876], [9.413, 3.357, 6.802], [5.197, 5.488, 12.08], [0.09, 2.762, 10.896], [0.295, 0.471, 7.86], [1.791, 2.54, 15.572], [10.304, 8.426, 5.917], [2.452, 7.582, 11.396], [1.853, 0.997, 5.821], [1.024, 8.301, 11.113], [7.79, 9.772, 14.225], [3.958, 2.665, 12.001], [6.898, 3.296, 10.423], [2.237, 3.427, 14.303], [9.912, 2.078, 5.935], [6.963, 6.157, 5.878], [4.034, 4.312, 12.059], [0.853, 4.592, 9.121], [3.625, 4.202, 5.98], [1.872, 6.428, 7.379], [0.802, 9.178, 12.461], [7.759, 8.387, 9.264], [4.1, 9.121, 10.406], [6.053, 4.34, 9.591], [8.833, 6.512, 12.767], [3.558, 1.579, 7.749], [3.666, 2.724, 5.29], [3.192, 4.62, 14.83], [5.127, 9.743, 9.323], [3.881, 9.359, 13.006], [4.324, 0.111, 5.675], [2.386, 6.914, 5.895], [5.187, 4.408, 6.347], [7.48, 7.823, 7.781], [9.143, 6.357, 11.179], [4.714, 9.126, 6.219], [2.556, 3.998, 7.203], [0.065, 7.051, 10.897], [0.023, 2.713, 12.561], [7.503, 3.222, 15.908], [3.302, 2.167, 10.565], [6.7, 4.818, 6.724], [1.29, 4.928, 7.615], [6.306, 4.973, 13.138], [8.85, 9.594, 9.219], [6.269, 5.745, 23.722], [1.019, 8.499, 21.962], [2.711, 3.327, 18.54], [1.011, 5.771, 21.77], [1.072, 9.958, 17.973], [6.413, 1.852, 19.668], [9.686, 0.386, 15.886], [4.523, 8.501, 21.95], [4.522, 0.526, 21.765], [6.27, 0.495, 23.718], [1.013, 3.835, 13.302], [2.767, 5.746, 23.716], [9.772, 9.619, 22.259], [8.018, 1.782, 23.355], [6.07, 4.605, 20.116], [8.018, 7.031, 23.352], [0.925, 0.719, 19.651], [2.724, 1.87, 19.963], [1.171, 4.688, 18.113], [4.519, 1.784, 23.348], [4.518, 3.25, 21.959], [4.514, 0.806, 19.641], [4.434, 2.231, 18.129], [9.769, 8.184, 23.787], [1.64, 10.051, 14.952], [8.091, 0.602, 19.686], [6.267, 8.186, 23.774], [4.483, 6.052, 19.662], [4.519, 7.036, 23.343], [6.228, 6.943, 15.146], [6.267, 2.936, 23.783], [6.137, 4.018, 16.295], [1.015, 3.247, 21.959], [9.766, 5.742, 23.722], [8.025, 8.496, 21.962], [2.729, 8.612, 18.489], [9.764, 4.366, 22.252], [9.766, 2.934, 23.78], [6.09, 9.616, 16.262], [7.846, 4.661, 18.316], [7.982, 6.122, 19.625], [2.766, 4.367, 22.252], [9.784, 9.868, 20.087], [2.772, 8.185, 23.773], [6.162, 8.676, 18.214], [9.772, 0.493, 23.731], [9.759, 8.385, 17.824], [6.166, 7.17, 19.75], [2.767, 2.935, 23.779], [2.772, 9.618, 22.248], [8.025, 0.52, 21.774], [4.52, 5.771, 21.766], [9.743, 7.172, 19.527], [1.017, 1.782, 23.351], [2.774, 0.494, 23.716], [8.087, 10.021, 17.932], [4.421, 7.388, 17.792], [6.298, 9.824, 19.993], [6.129, 3.452, 18.427], [6.269, 4.367, 22.253], [8.016, 3.242, 21.959], [1.016, 7.033, 23.351], [9.818, 4.716, 20.083], [1.114, 2.072, 18.053], [8.017, 5.77, 21.77], [0.984, 6.028, 19.602], [9.588, 7.874, 15.838], [2.641, 9.851, 20.114], [1.015, 0.524, 21.77], [2.786, 4.61, 20.13], [6.276, 9.619, 22.248], [7.681, 0.358, 15.971], [9.061, 3.057, 13.032], [7.065, 2.964, 12.511], [4.814, 7.096, 12.416], [5.822, 8.816, 14.23], [8.743, 4.225, 15.745], [0.449, 1.208, 13.031], [9.768, 3.545, 18.145], [4.375, 4.741, 18.076], [5.258, 1.836, 12.358], [4.677, 5.61, 15.993], [10.02, 9.425, 14.225], [8.283, 6.189, 14.798], [2.78, 7.172, 19.901], [1.07, 0.87, 16.32], [9.612, 1.875, 19.578], [2.163, 0.191, 13.212], [7.862, 7.473, 17.945], [1.125, 7.432, 17.958], [7.726, 2.253, 17.271], [4.361, 9.9, 18.242]]}, "structure_after_r2SCAN": {"cell_angstrom": [10.5, 10.5, 29.0], "elements": "O O Si O O O O Si O O O Si O O O Si O Si Si O O O O O O O Si O Si Si O O O Si O O Si O Si O Si O O O O Si O O Si O Si O O O O Si O O Si O O Si Si O O Si Si O Si Si O O O O Hf O O O O O O O O O Hf Hf O Hf Hf O O Hf O Hf O O O Hf O Hf Hf O O O O O O Hf Hf O O O Hf Hf O O Hf O Hf O O Hf O O O Hf O O O O Hf Hf O Hf O O O Hf O O O O Hf Hf O Dy O Dy O O Dy O O Dy Dy Dy O Sc O Sc O O O O", "tags": "10001001100001100100101100100110101011111001100111110011100001001111001122121112221222121112211211212121222122111212121122221221111222112111212111111111111111111111", "positions_angstrom": [[6.5, 9.233, 9.857], [10.329, 9.98, 5.439], [3.38, 1.358, 6.142], [6.757, 5.049, 8.336], [0.919, 9.346, 9.821], [6.169, 8.656, 5.638], [4.841, 9.188, 7.821], [3.63, 8.11, 11.569], [6.551, 1.965, 14.551], [3.032, 5.545, 5.213], [8.821, 7.913, 5.514], [7.364, 7.682, 6.182], [7.902, 3.769, 6.367], [7.886, 7.164, 10.286], [2.646, 2.251, 13.19], [0.332, 0.782, 6.257], [10.494, 8.426, 7.547], [4.116, 2.102, 9.16], [10.331, 9.633, 8.636], [9.469, 2.91, 8.363], [9.121, 4.827, 10.521], [4.723, 3.605, 8.963], [5.574, 5.562, 10.471], [5.102, 0.84, 9.489], [10.488, 4.592, 6.658], [1.016, 7.548, 5.248], [10.047, 3.726, 9.708], [3.54, 8.05, 5.876], [9.413, 3.357, 6.802], [5.142, 5.408, 11.999], [-0.014, 2.653, 10.843], [0.295, 0.471, 7.86], [1.591, 2.606, 15.601], [10.304, 8.426, 5.917], [2.286, 7.385, 11.14], [1.853, 0.997, 5.821], [0.893, 8.201, 10.972], [7.315, 9.662, 13.852], [3.716, 2.54, 11.959], [6.894, 3.223, 10.318], [1.853, 3.384, 14.185], [9.912, 2.078, 5.935], [6.963, 6.157, 5.878], [4.1, 4.146, 12.061], [0.831, 4.574, 9.126], [3.625, 4.202, 5.98], [1.872, 6.428, 7.379], [0.628, 8.943, 12.383], [7.712, 8.384, 9.267], [4.07, 8.968, 10.302], [6.054, 4.307, 9.549], [8.798, 6.636, 12.693], [3.558, 1.579, 7.749], [3.666, 2.724, 5.29], [2.65, 4.738, 14.457], [5.091, 9.742, 9.316], [3.514, 9.161, 12.814], [4.324, 0.111, 5.675], [2.386, 6.914, 5.895], [5.187, 4.408, 6.347], [7.48, 7.823, 7.781], [9.021, 6.348, 11.102], [4.714, 9.126, 6.219], [2.556, 3.998, 7.203], [-0.129, 7.057, 10.595], [-0.282, 2.452, 12.456], [6.75, 3.146, 15.625], [3.11, 2.222, 10.464], [6.7, 4.818, 6.724], [1.29, 4.928, 7.615], [6.347, 4.975, 12.993], [8.876, 9.524, 9.281], [5.355, 5.686, 23.244], [0.105, 8.44, 21.484], [1.81, 3.262, 17.9], [0.097, 5.712, 21.292], [0.227, 9.95, 17.548], [5.508, 1.81, 19.278], [9.106, 0.354, 15.399], [3.609, 8.442, 21.472], [3.608, 0.467, 21.287], [5.356, 0.436, 23.24], [0.504, 3.626, 13.315], [1.853, 5.687, 23.238], [8.858, 9.56, 21.781], [7.104, 1.723, 22.876], [5.163, 4.547, 19.679], [7.104, 6.972, 22.874], [0.028, 0.702, 19.194], [1.812, 1.831, 19.39], [0.265, 4.662, 17.608], [3.605, 1.725, 22.87], [3.604, 3.19, 21.481], [3.608, 0.766, 19.163], [3.596, 2.185, 17.684], [8.855, 8.125, 23.308], [1.226, 9.862, 14.893], [7.198, 0.618, 19.214], [5.353, 8.127, 23.296], [3.582, 5.981, 19.209], [3.605, 6.977, 22.865], [5.758, 6.852, 14.927], [5.353, 2.877, 23.305], [5.36, 3.918, 15.889], [0.101, 3.188, 21.481], [8.852, 5.683, 23.244], [7.111, 8.437, 21.483], [1.867, 8.585, 18.015], [8.85, 4.307, 21.774], [8.852, 2.875, 23.301], [5.456, 9.592, 15.856], [6.934, 4.68, 17.875], [7.099, 6.114, 19.191], [1.852, 4.308, 21.774], [8.898, 9.788, 19.601], [1.858, 8.126, 23.295], [5.283, 8.63, 17.764], [8.858, 0.434, 23.253], [8.928, 8.418, 17.587], [5.251, 7.114, 19.294], [1.853, 2.876, 23.301], [1.858, 9.559, 21.77], [7.111, 0.461, 21.296], [3.606, 5.712, 21.288], [8.896, 7.112, 19.174], [0.103, 1.723, 22.873], [1.86, 0.435, 23.238], [7.421, 10.058, 17.485], [3.585, 7.364, 17.301], [5.439, 9.78, 19.496], [5.248, 3.392, 18.023], [5.355, 4.308, 21.775], [7.102, 3.184, 21.481], [0.102, 6.974, 22.872], [8.925, 4.67, 19.634], [0.124, 2.042, 17.583], [7.102, 5.711, 21.292], [0.142, 5.964, 19.136], [8.867, 7.859, 15.584], [1.781, 9.812, 19.646], [0.101, 0.465, 21.292], [1.882, 4.547, 19.608], [5.362, 9.56, 21.77], [7.121, 0.283, 15.549], [8.694, 2.506, 12.832], [6.728, 2.778, 12.361], [4.6, 6.961, 12.302], [5.418, 8.68, 13.92], [8.055, 4.073, 15.481], [0.251, 1.003, 12.98], [8.875, 3.503, 17.77], [3.539, 4.693, 17.606], [4.933, 1.576, 12.262], [4.06, 5.686, 15.683], [9.526, 9.19, 13.94], [7.775, 6.067, 14.541], [1.933, 7.142, 19.436], [0.423, 0.862, 15.913], [8.746, 1.847, 19.255], [1.885, -0.066, 13.179], [7.028, 7.526, 17.614], [0.263, 7.408, 17.584], [6.934, 2.19, 16.994], [3.498, 9.878, 17.744]]}, "notes_on_the_results": {"known_limit": "Where our DFT code holds a lanthanide's 4f shell in the core, it uses pslibrary's PAW files with an added f projector. That projector was set by agreement with VASP, so a repeat in VASP isn't wholly independent. "}, "run_times": ["melt and quench of 2 cells with the learned potential PET-MAD, 64 runs (164 atoms): 2,870 to 5,125 s each on 4 vCPUs (AMD EPYC).", "r²SCAN relaxation in our DFT code, 128 runs (164 atoms): 122 to 1,159 s each on 16 vCPUs (AMD EPYC, Intel Xeon).", "HSE06 single point in our DFT code, 4 runs (164 atoms): 461 to 818 s each on 16 vCPUs (AMD EPYC, Intel Xeon)."]}